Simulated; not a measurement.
{"formula": "NaAcI4", "space_group": "C2/m", "property": "relaxed structure and formation energy", "method": {"name": "r²SCAN+rVV10", "program": "our DFT code", "known_error": "On layered crystals in our tests, it missed measured formation enthalpies by 0.08 eV per atom and volumes by 1.9% on average."}, "notes": ["The values with spin–orbit coupling rest on a further run, with no atom moved. All the others leave it out. In our tests on six compounds, our DFT code and VASP differed by 0.01 eV per atom on average in the coupling's effect on the formation energy.", "The hull is built from a list of measured and predicted phases of these elements, in the same method. Most of those were relaxed by a learned potential and then loosely by DFT, which in a few left the potential's cell as it was.", "A label such as I1 counts that element's sites, in the structure's order.", "The formation energy is relative to bcc Na, fcc Ac and solid I₂.", "Our list of phases has no other structure of this formula, so none was compared.", "Actinium has no stable isotope, so this crystal is radioactive.", "The gap of a halide in r²SCAN+rVV10 is typically 25 to 35% too narrow, by our tests.", "With spin–orbit coupling a gap in r²SCAN+rVV10 is usually too narrow, so it needn't be nearer the real one than the gap without."], "structure": {"cell": {"a": 16.024, "b": 4.767, "c": 7.932, "beta": 118.96}, "sites": [["Na", "2a", 0, 0, 0], ["Ac", "2d", 0, 0.5, 0.5], ["I", "4i", 0.1337, 0, 0.4665], ["I", "4i", 0.3753, 0, 0.0383]], "relaxed_in": "r²SCAN+rVV10", "before_relaxation": {"source": "a calculated one from the Alexandria database", "space_group": "C2/m", "cell": {"a": 17.269, "b": 4.857, "c": 8.229, "beta": 117.55}, "sites": [["Na", "2a", 0, 0, 0], ["Ac", "2d", 0, 0.5, 0.5], ["I", "4i", 0.1225, 0, 0.4646], ["I", "4i", 0.3896, 0, 0.059]]}}, "values": {"formation_energy_eV_per_atom": -1.631, "energy_above_hull_meV_per_atom": 89, "cohesive_energy_eV_per_atom": 3.43, "band_gap_eV": 2.92, "gap_is_direct": false, "least_direct_gap_eV": 3.14, "density_g_per_cm3": 4.75, "volume_Å3_per_atom": 44.18, "magnetic_order": "none", "formation_energy_with_spin_orbit_eV_per_atom": -1.615, "band_gap_with_spin_orbit_eV": 2.73, "least_direct_gap_with_spin_orbit_eV": 2.95, "dimensions_of_bonding": 2, "is_polar": false, "nearest_neighbours_Å": {"Ac–I": 3.21, "Na–I": 3.22}, "neighbours": {"Na": "6 I (4 at 3.22 and 2 at 3.26 Å) [NaI₆ octahedron, angles 84 to 96°]", "Ac": "6 I (2 at 3.21 and 4 at 3.30 Å) [AcI₆ octahedron]", "I1": "1 Na at 3.26 Å and 2 Ac at 3.30 Å", "I2": "1 Ac at 3.21 Å and 2 Na at 3.22 Å"}, "lowest_mixture_of_other_formulas": [{"formula": "AcI3", "space_group": "P6_3/m", "share_of_atoms": 0.667, "formation_energy_eV_per_atom": -1.845, "structure_is_by_analogy": true}, {"formula": "NaI", "space_group": "Fm-3m", "share_of_atoms": 0.333, "formation_energy_eV_per_atom": -1.472, "structure_is_from": "the Materials Project"}], "energy_above_that_mixture_meV_per_atom": 89}, "notes_on_the_results": {"notes": ["DFT reaches this structure both by itself and after a learned potential has taken the relaxation's first steps. No distortion of lower symmetry was looked for, except any that an order of spins or orbitals brings, so the crystal may be unstable against one.", "Through its 6 I, Na shares edges with 2 Na and 4 Ac. Through its 6 I, Ac shares edges with 4 Na and 2 Ac.", "The strongest bonds, judged by their lengths, form layers, and the shortest contact between those is I–I at 4.24 Å.", "No moments survive from a start with parallel spins.", "The band gap is indirect, from Γ to the zone-boundary point k = (1, 0, 0). The least direct gap lies at Γ. Here k is in the reciprocal axes of the conventional cell."]}, "run_times": {"relaxation_and_ground_state": ["The learned potential PET-MAD, first guess at the structure, which DFT may not use (6 atoms): 18 s on 4 vCPUs (AMD EPYC).", "Our DFT code, r²SCAN+rVV10 single point, 3 runs (6 atoms): from 22 s (24 k-points) to 68 s (36 k-points, spin-polarised) on 4 vCPUs (Intel Xeon), summing to 2.5 min.", "Our DFT code, r²SCAN+rVV10 relaxation, 3 runs (6 atoms): from 2.4 min (24 k-points, 5 steps) to 3.5 min (36 k-points, 10 steps) on 4 vCPUs (Intel Xeon), summing to 8.6 min.", "Our DFT code, r²SCAN+rVV10 relaxation (6 atoms, 144 k-points, 2 steps): 31 s on 16 vCPUs (Intel Xeon).", "Our DFT code, r²SCAN+rVV10 single point with band energies, 2 runs (6 atoms, 45 k-points): 46 s (bands at 60 k-points) and 52 s (bands at 15 k-points) on 4 vCPUs (Intel Xeon).", "Our DFT code, r²SCAN+rVV10+SOC single point with band energies, 2 runs (6 atoms, 24 k-points): 41 s (bands at 11 k-points) and 2.5 min (with a search for the band edges over many further k-points) on 16 vCPUs (Intel Xeon).", "Together these used 1.9 vCPU-hours."]}}